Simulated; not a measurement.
{"formula": "FeCoNi6", "space_group": "P4/mmm", "property": "Bader charges", "method": {"name": "r²SCAN, with Bader's analysis of the density", "program": "our DFT code", "known_error": "In our tests on over 100 crystals, our DFT code's and VASP's mean charges of an element differed by 0.01 e in the median, and by about 0.3 e at most, in perchlorates, where our DFT code's match a calculation with all the electrons."}, "notes": ["A Bader charge is not an oxidation state: in a salt it's usually smaller, and in an alloy it also counts how the atoms share the space.", "Our own script averages the atoms' charges, and gives any maximum of the density on a bond between two like atoms of a non-metal or metalloid to those atoms.", "Electrons between the atoms, as in an electride, count as an atom's unless the density has a maximum there.", "The remaining notes are on the crystal's structure and ground state.", "r²SCAN puts the magnetic metals Cr, Fe and Co too low in energy beside many of their compounds, so one that has been made can seem unstable, most of all where that element is among its competing phases.", "r²SCAN can give a metal moments that are too large, or that the real one lacks, and can choose the wrong order."], "values": {"mean_charges_e": {"Fe": 0.52, "Co": 0.25, "Ni": -0.13}, "mean_basin_volumes_Å3": {"Fe": 10.1, "Co": 10.4, "Ni": 10.9}}, "structure": {"cell": {"a": 4.968, "c": 3.489}, "sites": [["Fe", "1a", 0, 0, 0], ["Co", "1c", 0.5, 0.5, 0], ["Ni", "2f", 0, 0.5, 0], ["Ni", "4k", 0.251, 0.251, 0.5]], "relaxed_in": "r²SCAN", "starting_structure": "a calculated one from the Alexandria database"}, "ground_state": {"method": "r²SCAN", "program": "our DFT code", "energy_above_hull_meV_per_atom": 18, "magnetic_order": "ferromagnetic"}, "run_times": {"this_property": ["Our DFT code, r²SCAN single point with Bader charges (8 atoms, 980 k-points, spin-polarised): 28 s on 16 vCPUs (Intel Xeon)."]}}